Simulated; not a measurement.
{"material": "amorphous SiO₂/largely crystalline HfO₂ with an oxide layer of 75% Sr and 25% La", "family": "dipole layers between amorphous silica and largely crystalline hafnia", "design": {"dopant": "La", "codopant": "Sr", "share": 75}, "added_cations_1e14_per_cm2": {"La": 1.81, "Sr": 5.44}, "method": "Learned potentials made this structure. NEP89 quenched the two films, and PET-MAD relaxed them, and then, with every mass set to 25 u, melted the middle of the stack at 5000 K, held it at 3200 K for 4.5 ps, cooled it to 1400 K in 9 ps and then to 100 K, and relaxed it. r²SCAN at 500 eV (PAW, Γ point, dipole correction) then relaxed it for up to 12 steps, towards 0.12 eV/Å. Atoms tagged 0 stayed where the potentials put them, and those tagged 2 moved as one body. The undoped stacks' and crystalline oxides' values were calculated beforehand in the DFT code, with the same PAW files. A threshold shift is the vacuum step of a blank, which is the same stack with a layer of HfO₂, less this stack's.", "check_against_measurements": "This method missed its check: for six elements, differences between mean shifts were 0.32 V off, where 0.25 was allowed and predicting no change gives 0.44. That supports a large change's direction, and not its size. The other quantities are unchecked. Measured with Sr alone, in other stacks: the most negative of five caps of unknown dose (Kirsch et al., Applied Physics Letters, 2008), whose shifts were 0.25 to 0.6 V in size (Sivasubramani et al., VLSI Symposium 2007).", "limits": "There is no silicon channel, gate metal or fixed charge, and the layer was put at the interface by hand. The potentials have no explicit long-range electrostatics. PET-MAD's energies favour large dipoles more than r²SCAN's do, so it probably exaggerates differences between layers. The slab's free faces can set its gap. The melt's height is fixed by an assumed volume for each oxide, which the added thickness mostly repeats.", "note": "This is one small glass. Its step scatters from glass to glass by 0.6 to 1.2 V, depending on the layer, so only the mean of many is a prediction. A state's shares are as the DFT code divides it among the atoms, and another division would give other shares.", "zero_of_the_shifts": "The blank only adds HfO₂ to HfO₂, which should shift nothing, yet its vacuum step lies 0.26 ± 0.05 V from that of the stack with no layer, for an unknown cause. So the zero of these shifts is unsure by about that much, and those from the blank were mostly more negative than the measured ones.", "threshold_shift_of_all_cells_V": {"mean": -1.017, "standard_error": 0.077, "cells": 128, "mean_from_the_stack_with_no_layer": -0.752}, "r2SCAN": {"vacuum_step_hafnia_less_silica_eV": -0.618, "slab_gap_eV": 4.084, "highest_filled_state_shares": {"Si": 0.02, "O": 0.94, "Hf": 0.0, "Sr": 0.03, "La": 0.0}, "lowest_empty_state_shares": {"Si": 0.06, "O": 0.59, "Hf": 0.07, "Sr": 0.18, "La": 0.1}, "threshold_shift_V": -0.234, "largest_force_left_eV_per_angstrom": 0.852, "dopants": {"La": {"effective_coordination_number": 5.13, "oxygen_bond_angstrom": 2.409, "share_of_its_oxygens_on_Si": 0.55, "share_of_its_oxygens_on_Hf": 0.55}, "Sr": {"effective_coordination_number": 4.7, "oxygen_bond_angstrom": 2.528, "share_of_its_oxygens_on_Si": 0.71, "share_of_its_oxygens_on_Hf": 0.42}}, "Si_O_Si_bridges": 40, "oxygens_on_one_Si": 16, "O_O_bonds": 0}, "structure_from_the_learned_potentials": {"cell_angstrom": [10.5, 10.5, 29.0], "elements": "Si O Si O O O O O O Si O O O O Si Si O Si O Si O O O O Si O Si Si O O Si O O Si Si Si O O O Si O Si O O O Si Si Si Si O O O O O O O O O O O Si Si O O Si O O Si O O O O O O O Hf Hf O O Hf O O O Hf O O Hf O Hf O O Hf O Hf O O Hf Hf O O Hf O O Hf O O O O Hf Hf Hf O O O O O Hf O Hf O O O O O O O O Hf Hf O O O Hf Hf Hf O O O O O O Hf Hf O O O Sr Sr La O O Sr La O O Sr O O Sr Sr O", "tags": "00010100001101010001111001111001111101100101001000011001000111011110001111212111112121212121211111221211212122221112212222211211122122121222122211111111111111111", "positions_angstrom": [[9.522, 5.212, 6.296], [1.116, 10.161, 7.506], [8.882, 2.516, 6.289], [1.961, 10.0, 12.088], [2.77, 6.05, 5.464], [0.068, 3.245, 11.498], [8.828, 3.955, 5.512], [6.67, 3.954, 8.862], [2.35, 8.626, 5.581], [1.227, 9.735, 5.917], [7.346, 5.358, 14.244], [8.278, 2.956, 12.554], [7.623, 1.512, 6.022], [4.516, 8.141, 10.057], [9.323, 7.994, 6.236], [3.335, 4.36, 9.009], [2.025, 3.406, 5.201], [4.542, 7.228, 8.747], [2.175, 1.933, 7.252], [5.436, 1.632, 12.131], [8.713, 1.422, 10.381], [4.993, 2.97, 12.889], [4.252, 0.695, 11.523], [5.944, 7.46, 7.928], [6.15, 8.318, 6.548], [4.875, 8.475, 12.756], [0.976, 5.752, 14.862], [9.862, 7.935, 9.428], [2.557, 0.639, 9.684], [8.635, 5.38, 7.664], [1.447, 2.0, 5.794], [9.758, 9.566, 9.751], [6.24, 2.036, 10.756], [8.06, 8.841, 14.523], [9.009, 2.837, 11.174], [1.581, 3.613, 11.167], [1.71, 0.561, 5.074], [4.292, 3.133, 9.406], [2.255, 4.874, 11.911], [3.375, 7.465, 6.032], [9.518, 6.581, 5.453], [5.225, 9.642, 13.821], [7.717, 8.217, 6.128], [4.061, 5.765, 9.464], [3.365, 7.484, 7.657], [2.111, 4.739, 6.177], [2.675, 0.705, 11.314], [8.258, 4.146, 8.639], [6.875, 0.624, 7.188], [3.033, 4.495, 7.473], [9.944, 7.774, 7.742], [6.477, 9.265, 14.863], [8.473, 7.361, 10.047], [5.924, 9.937, 6.64], [8.842, 2.826, 7.887], [0.176, 1.366, 8.91], [4.935, 7.755, 5.577], [0.576, 4.932, 6.676], [10.242, 9.147, 5.547], [0.613, 7.34, 10.317], [9.317, 0.489, 9.165], [5.817, 2.651, 9.318], [5.98, 1.523, 8.18], [4.158, 5.404, 13.957], [8.412, 6.028, 15.256], [8.787, 4.16, 10.164], [9.129, 9.969, 15.06], [1.67, 0.915, 8.404], [10.326, 1.927, 5.917], [8.086, 10.448, 8.033], [1.897, 3.888, 9.615], [9.87, 5.904, 14.469], [1.814, 3.5, 19.349], [8.323, 8.924, 19.543], [1.487, 4.695, 23.922], [1.585, 10.128, 18.567], [8.492, 6.14, 22.392], [1.486, 1.041, 20.255], [8.256, 8.31, 13.019], [1.297, 5.261, 18.469], [0.002, 1.157, 18.048], [5.311, 5.236, 16.562], [6.736, 2.304, 21.916], [10.389, 2.293, 19.679], [1.481, 2.251, 23.859], [3.937, 9.982, 14.74], [3.236, 3.547, 23.498], [1.429, 6.347, 20.181], [6.737, 3.554, 23.502], [6.764, 6.614, 18.301], [4.99, 9.945, 23.918], [3.281, 2.117, 19.697], [10.234, 7.547, 21.901], [3.262, 7.689, 19.672], [8.541, 1.47, 20.141], [1.541, 8.882, 20.142], [10.171, 7.883, 19.765], [6.647, 7.848, 19.881], [6.74, 10.274, 22.105], [8.493, 9.952, 23.916], [6.62, 2.119, 19.642], [3.24, 5.018, 22.106], [3.316, 5.98, 18.375], [8.463, 5.377, 18.504], [10.237, 10.273, 22.095], [9.956, 4.016, 18.784], [3.235, 2.297, 21.91], [10.164, 6.522, 18.301], [4.99, 0.888, 22.396], [10.24, 8.8, 23.484], [1.488, 0.885, 22.384], [10.229, 2.301, 21.904], [4.99, 1.136, 20.346], [1.277, 4.238, 14.338], [8.522, 6.425, 20.302], [8.488, 2.259, 23.868], [4.99, 6.136, 22.395], [8.545, 5.028, 16.508], [3.242, 8.799, 23.488], [6.75, 7.552, 21.91], [3.244, 7.545, 21.906], [3.242, 10.27, 22.098], [4.984, 4.697, 23.926], [6.746, 1.02, 18.053], [4.958, 8.772, 19.614], [1.49, 7.504, 23.854], [4.727, 3.216, 18.844], [5.73, 4.179, 14.941], [5.242, 5.125, 18.546], [8.5, 7.508, 23.867], [6.739, 5.024, 22.113], [3.041, 0.982, 18.096], [8.488, 0.892, 22.39], [1.489, 6.131, 22.388], [3.149, 3.804, 13.634], [4.983, 2.254, 23.872], [1.424, 5.753, 16.423], [4.995, 7.504, 23.865], [8.49, 4.702, 23.923], [10.239, 5.018, 22.102], [5.033, 6.271, 20.282], [6.745, 8.802, 23.494], [10.236, 3.548, 23.494], [1.491, 9.945, 23.909], [8.232, 7.59, 15.627], [6.756, 2.65, 15.496], [9.252, 6.177, 11.938], [3.663, 7.027, 16.007], [2.906, 7.386, 11.651], [3.929, 3.067, 15.264], [2.316, 2.271, 11.848], [8.942, 2.917, 14.768], [8.616, 10.28, 17.562], [7.06, 4.051, 19.119], [6.084, 0.427, 13.05], [4.871, 1.175, 16.435], [10.474, 9.056, 18.06], [1.682, 7.07, 14.131], [6.786, 8.881, 11.055], [1.266, 9.524, 14.337], [2.784, 8.628, 17.877]]}, "structure_after_r2SCAN": {"cell_angstrom": [10.5, 10.5, 29.0], "elements": "Si O Si O O O O O O Si O O O O Si Si O Si O Si O O O O Si O Si Si O O Si O O Si Si Si O O O Si O Si O O O Si Si Si Si O O O O O O O O O O O Si Si O O Si O O Si O O O O O O O Hf Hf O O Hf O O O Hf O O Hf O Hf O O Hf O Hf O O Hf Hf O O Hf O O Hf O O O O Hf Hf Hf O O O O O Hf O Hf O O O O O O O O Hf Hf O O O Hf Hf Hf O O O O O O Hf Hf O O O Sr Sr La O O Sr La O O Sr O O Sr Sr O", "tags": "00010100001101010001111001111001111101100101001000011001000111011110001111212111112121212121211111221211212122221112212222211211122122121222122211111111111111111", "positions_angstrom": [[9.522, 5.212, 6.296], [1.116, 10.161, 7.506], [8.882, 2.516, 6.289], [1.917, 10.123, 12.026], [2.77, 6.05, 5.464], [0.172, 3.115, 11.497], [8.828, 3.955, 5.512], [6.67, 3.954, 8.862], [2.35, 8.626, 5.581], [1.227, 9.735, 5.917], [7.785, 5.661, 14.067], [8.349, 3.099, 12.522], [7.623, 1.512, 6.022], [4.639, 8.126, 10.06], [9.323, 7.994, 6.236], [3.329, 4.364, 9.007], [2.025, 3.406, 5.201], [4.542, 7.228, 8.747], [2.175, 1.933, 7.252], [5.526, 1.444, 12.04], [8.728, 1.405, 10.407], [5.004, 2.618, 12.957], [4.357, 0.497, 11.432], [5.944, 7.46, 7.928], [6.15, 8.318, 6.548], [5.299, 8.355, 12.886], [1.398, 5.806, 14.768], [9.738, 7.866, 9.417], [2.626, 0.662, 9.626], [8.635, 5.38, 7.664], [1.447, 2.0, 5.794], [9.642, 9.51, 9.789], [6.269, 2.048, 10.72], [8.345, 9.052, 14.533], [9.083, 2.83, 11.162], [1.671, 3.564, 11.178], [1.71, 0.561, 5.074], [4.293, 3.143, 9.405], [2.384, 4.801, 11.921], [3.375, 7.465, 6.032], [9.518, 6.581, 5.453], [5.559, 9.645, 13.822], [7.717, 8.217, 6.128], [4.085, 5.756, 9.458], [3.365, 7.484, 7.657], [2.111, 4.739, 6.177], [2.772, 0.678, 11.255], [8.258, 4.146, 8.639], [6.875, 0.624, 7.188], [3.033, 4.495, 7.473], [9.944, 7.774, 7.742], [6.786, 9.367, 14.896], [8.298, 7.328, 9.967], [5.924, 9.937, 6.64], [8.842, 2.826, 7.887], [0.175, 1.318, 8.939], [4.935, 7.755, 5.577], [0.576, 4.932, 6.676], [10.242, 9.147, 5.547], [0.367, 7.187, 10.328], [9.305, 0.456, 9.189], [5.811, 2.656, 9.301], [5.98, 1.523, 8.18], [4.633, 5.336, 13.348], [8.878, 6.25, 15.106], [8.879, 4.134, 10.127], [9.327, 10.266, 15.008], [1.67, 0.915, 8.404], [10.326, 1.927, 5.917], [8.086, 10.448, 8.033], [1.897, 3.894, 9.62], [10.341, 6.21, 14.306], [2.348, 3.833, 19.274], [8.892, 9.228, 19.411], [2.062, 5.025, 23.762], [2.14, 10.484, 18.422], [9.068, 6.47, 22.232], [2.062, 1.368, 20.104], [8.643, 8.566, 13.024], [1.84, 5.557, 18.356], [0.58, 1.501, 17.926], [5.722, 5.786, 16.336], [7.311, 2.634, 21.756], [10.97, 2.638, 19.544], [2.056, 2.581, 23.7], [4.34, 10.095, 14.724], [3.811, 3.877, 23.338], [1.975, 6.684, 20.039], [7.312, 3.884, 23.343], [7.336, 6.93, 18.114], [5.566, 10.276, 23.759], [3.855, 2.47, 19.543], [10.809, 7.877, 21.741], [3.828, 8.036, 19.548], [9.095, 1.799, 19.939], [2.106, 9.223, 19.999], [10.755, 8.198, 19.61], [7.223, 8.139, 19.723], [7.316, 10.604, 21.946], [9.068, 10.282, 23.757], [7.173, 2.491, 19.464], [3.816, 5.348, 21.947], [3.834, 6.346, 18.229], [9.023, 5.694, 18.342], [10.812, 10.603, 21.935], [10.506, 4.337, 18.629], [3.81, 2.627, 21.751], [10.724, 6.84, 18.139], [5.566, 1.218, 22.237], [10.816, 9.131, 23.325], [2.063, 1.215, 22.224], [10.804, 2.631, 21.745], [5.56, 1.499, 20.178], [1.558, 4.246, 14.338], [9.081, 6.729, 20.139], [9.064, 2.589, 23.708], [5.566, 6.466, 22.235], [9.034, 5.231, 16.329], [3.817, 9.129, 23.329], [7.326, 7.882, 21.75], [3.819, 7.875, 21.746], [3.818, 10.6, 21.938], [5.56, 5.028, 23.767], [7.283, 1.436, 17.844], [5.543, 9.086, 19.5], [2.065, 7.834, 23.694], [5.257, 3.6, 18.658], [6.038, 4.61, 14.823], [5.772, 5.506, 18.341], [9.075, 7.838, 23.707], [7.315, 5.355, 21.953], [3.588, 1.349, 17.952], [9.063, 1.222, 22.23], [2.065, 6.462, 22.228], [3.434, 3.752, 13.544], [5.558, 2.584, 23.712], [1.88, 5.933, 16.304], [5.571, 7.835, 23.705], [9.065, 5.032, 23.764], [10.814, 5.349, 21.943], [5.607, 6.578, 20.105], [7.321, 9.132, 23.335], [10.811, 3.878, 23.334], [2.066, 10.276, 23.749], [8.706, 7.796, 15.561], [7.009, 3.06, 15.363], [9.208, 6.072, 11.816], [3.952, 7.584, 15.943], [3.605, 7.07, 11.912], [4.262, 3.57, 15.288], [2.512, 2.264, 11.785], [9.196, 2.98, 14.699], [9.171, 10.654, 17.542], [7.585, 4.412, 18.948], [6.346, 0.304, 12.858], [5.32, 1.478, 16.253], [11.049, 9.378, 17.922], [2.219, 7.007, 13.971], [6.931, 8.997, 10.949], [0.634, 9.034, 13.652], [3.378, 8.997, 17.783]]}, "run_times": ["melt and quench of 2 cells with the learned potential PET-MAD, 64 runs (161 atoms): 2,054 to 5,359 s each on 4 vCPUs (AMD EPYC, Intel Xeon).", "r²SCAN relaxation, 128 runs (161 atoms): 134 to 1,491 s each on 16 vCPUs (AMD EPYC, Intel Xeon).", "HSE06 single point, 4 runs (161 atoms): 350 to 534 s each on 16 vCPUs (AMD EPYC)."]}